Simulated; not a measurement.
{"series": "Zn adatoms on metals' bcc (100) faces", "what_changes": "the substrate's metal", "about": "These values are gathered from the members' own records, and the series may have further members that aren't given here. A pair of members is compared in the methods that have both. The methods disagree on it if two put it in opposite orders, each by more than any stated margin, and it's otherwise too close to tell if one is within that margin. Signs are counted likewise. A percentage is null where the mean size is within the margin. Agreement between methods doesn't show that they're right.", "quantities": [{"quantity": "barrier for hopping, in the easiest direction, in eV", "methods_and_checks": ["Plane-wave PAW in the DFT code. Sites and paths were searched on a learned potential that was corrected to each member's first method, and were converged in every semilocal one, while any hybrid's values are single points. A barrier for hopping is the highest saddle on the lowest route that was found from the adatom's lowest site to a copy of it, less that site's energy. On flat faces, mostly of metals, r²SCAN+rVV10's barriers have a median error of 26% against 87 measurements, which misses our mark of 20%."], "members": [{"member": "Fe(100)", "RPBE": 0.265, "r²SCAN+rVV10": 0.561}, {"member": "Nb(100)", "r²SCAN+rVV10": 0.694, "PBEsol": 0.679, "RPBE": 0.437}, {"member": "Mo(100)", "note": "Its own record lists a doubt.", "PBEsol": 0.829, "r²SCAN+rVV10": 0.77, "RPBE": 0.586}, {"member": "Ta(100)", "r²SCAN+rVV10": 0.742, "PBEsol": 0.666, "RPBE": 0.431}, {"member": "W(100)", "note": "Its own record lists a doubt.", "r²SCAN+rVV10": 0.793, "PBEsol": 0.81, "RPBE": 0.576}], "agreement": {"margin": 0.02, "r²SCAN+rVV10 against RPBE": {"on_each_member's_sign": {"agree": 5, "disagree": 0}, "on_each_pair's_order": {"agree": 8, "disagree": 0, "too_close_to_tell": 2}, "mean_difference": 0.253, "mean_absolute_difference_as_percent_of_the_mean_size": 55.1, "mean_absolute_difference_in_changes_between_members_as_percent_of_their_mean_size": 42.3}, "PBEsol against RPBE": {"on_each_member's_sign": {"agree": 4, "disagree": 0}, "on_each_pair's_order": {"agree": 4, "disagree": 0, "too_close_to_tell": 2}, "mean_difference": 0.239, "mean_absolute_difference_as_percent_of_the_mean_size": 47.0, "mean_absolute_difference_in_changes_between_members_as_percent_of_their_mean_size": 5.6}}}, {"quantity": "barrier for exchange with a surface atom, in eV", "methods_and_checks": ["Plane-wave PAW in the DFT code. Sites and paths were searched on a learned potential that was corrected to each member's first method, and were converged in every semilocal one, while any hybrid's values are single points. In an exchange the adatom takes a surface atom's place, and that atom becomes the adatom. On flat faces, mostly of metals, r²SCAN+rVV10's barriers have a median error of 26% against 87 measurements, which misses our mark of 20%."], "members": [{"member": "Fe(100)", "RPBE": 0.608, "r²SCAN+rVV10": 0.883}, {"member": "Nb(100)", "r²SCAN+rVV10": 1.056, "PBEsol": 1.025, "RPBE": 1.026}, {"member": "Mo(100)", "note": "Its own record lists a doubt.", "PBEsol": 1.315, "r²SCAN+rVV10": 1.431, "RPBE": 1.256}], "agreement": {"margin": 0.02, "r²SCAN+rVV10 against RPBE": {"on_each_member's_sign": {"agree": 3, "disagree": 0}, "on_each_pair's_order": {"agree": 3, "disagree": 0}, "mean_difference": 0.16, "mean_absolute_difference_as_percent_of_the_mean_size": 16.6, "mean_absolute_difference_in_changes_between_members_as_percent_of_their_mean_size": 37.8}, "PBEsol against RPBE": {"on_each_member's_sign": {"agree": 2, "disagree": 0}, "on_each_pair's_order": {"agree": 1, "disagree": 0}, "mean_difference": 0.029, "mean_absolute_difference_as_percent_of_the_mean_size": 2.6, "mean_absolute_difference_in_changes_between_members_as_percent_of_their_mean_size": 26.1}}}, {"quantity": "adsorption energy, in eV", "methods_and_checks": ["Plane-wave PAW in the DFT code. Sites and paths were searched on a learned potential that was corrected to each member's first method, and were converged in every semilocal one, while any hybrid's values are single points. An adsorption energy is from the clean slab and the free atom, and is negative where the atom binds. Against 26 measured adsorption energies of metal atoms, nearly all on metals, r²SCAN+rVV10's median error is 26% (0.53 eV; always guessing the measured median gives 15%), and it binds too strongly in 21. That misses our mark of 10%."], "members": [{"member": "Fe(100)", "RPBE": -0.876, "r²SCAN+rVV10": -1.579}, {"member": "Nb(100)", "r²SCAN+rVV10": -1.953, "PBEsol": -1.899, "RPBE": -1.114}, {"member": "Mo(100)", "note": "Its own record lists a doubt.", "PBEsol": -2.391, "r²SCAN+rVV10": -2.421, "RPBE": -1.515}, {"member": "Ta(100)", "r²SCAN+rVV10": -1.948, "PBEsol": -1.807, "RPBE": -1.048}, {"member": "W(100)", "note": "Its own record lists a doubt.", "r²SCAN+rVV10": -2.544, "PBEsol": -2.422, "RPBE": -1.556}], "agreement": {"margin": 0.02, "all methods": {"on_each_member's_sign": {"agree": 5, "disagree": 0}, "on_each_pair's_order": {"agree": 9, "disagree": 0, "too_close_to_tell": 1}}, "r²SCAN+rVV10 against RPBE": {"on_each_member's_sign": {"agree": 5, "disagree": 0}, "on_each_pair's_order": {"agree": 9, "disagree": 0, "too_close_to_tell": 1}, "mean_difference": -0.867, "mean_absolute_difference_as_percent_of_the_mean_size": 71.0, "mean_absolute_difference_in_changes_between_members_as_percent_of_their_mean_size": 34.9}, "PBEsol against RPBE": {"on_each_member's_sign": {"agree": 4, "disagree": 0}, "on_each_pair's_order": {"agree": 6, "disagree": 0}, "mean_difference": -0.822, "mean_absolute_difference_as_percent_of_the_mean_size": 62.8, "mean_absolute_difference_in_changes_between_members_as_percent_of_their_mean_size": 22.4}}}]}